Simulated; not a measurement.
{"formula": "BiAtCl2", "space_group": "C2/m", "property": "refractive index and optical absorption", "method": {"name": "r²SCAN with spin–orbit coupling, by independent particles, with the shift that would give HSE06's gap without the coupling, and without excitons, local fields or phonons", "program": "dft", "known_error": "In our tests it missed 15 measured gaps of compounds of Tl, Pb or Bi by 0.4 eV on average, mostly too low, and eight refractive indices were 4% too high."}, "notes": ["Each transition is smeared by 0.1 eV, which limits how well an onset is placed.", "Local fields would lower the index and the absorption most for light polarised perpendicular to its layers. In our tests on four layered semiconductors, that index less the one within the layers was 0.2 to 0.6 too high, so a large birefringence may be half the real one, and a small one many times too small or of the wrong sign.", "The remaining notes are on the crystal's structure and ground state.", "Nearly all the compounds of At from which the hull is built are copies of like elements' compounds, so a missing competing phase is likelier than usual.", "Spin–orbit coupling, left out unless a result names it, is strong in At. In our r²SCAN tests it raised four astatides' formation energies by 0.2 eV per At atom, lowered KAtF₄'s by as much, and narrowed the astatides' gaps by up to 0.9 eV.", "Without spin–orbit coupling, the gap in r²SCAN+rVV10 of a compound of Pb, Bi or Po can be far wider than the real one, as it is in PbTe and Bi₂Te₃.", "With spin–orbit coupling a gap in r²SCAN+rVV10 is usually too narrow, so it needn't be nearer the real one than the gap without."], "structure": {"cell": {"a": 6.782, "b": 13.231, "c": 6.483, "beta": 99.52}, "sites": [["Bi", "4g", 0, 0.1639, 0], ["At", "4i", 0.2329, 0, 0.2932], ["Cl", "8j", 0.2097, 0.315, 0.2412]], "relaxed_in": "r²SCAN+rVV10", "starting_structure": "a guess, made by putting other elements into another crystal's structure, with its cell estimated from like compounds, by learned potentials and a fit to DFT's volumes"}, "values": {"refractive_index_at_long_wavelengths": 2.55, "electronic_permittivity": 6.53, "refractive_index_at_589_nm": 3.32, "refractive_index_at_589_nm_by_polarisation": {"at 36° from a": 2.36, "at 45° from c": 3.73, "along b": 3.69}, "birefringence_at_long_wavelengths": 0.576, "birefringence_at_589_nm": 1.369, "abbe_number": null, "onset_of_direct_absorption_at_1_per_μm_eV": 1.77, "onset_above_band_gap_eV": 0.14, "onset_of_direct_absorption_at_10_per_μm_eV": 2.12, "direct_absorption_at_589_nm_per_μm": 9.1, "efficiency_of_an_ideal_solar_cell_0.5_μm_thick_by_direct_absorption_percent": 24.3}, "ground_state": {"method": "r²SCAN+rVV10", "program": "dft", "energy_above_hull_meV_per_atom": 25, "magnetic_order": "none"}, "notes_on_the_results": {"notes": ["Every transition is moved up by 0.36 eV, which without the coupling would make the least direct gap 3.00 eV, as in HSE06. The coupling narrows r²SCAN's least direct gap by 1.23 eV, to 1.40 eV, which the shift makes 1.77 eV. It narrows r²SCAN's band gap by 1.30 eV, and the same change turns the 2.93 eV in HSE06 into 1.63 eV.", "Some polarisation reaches 1 per μm at 1.77 eV, and at 2.02 eV all of them do, a spread of 0.25 eV. The first polarisation lies at 49° from c and the last at 37° from a, 87° apart.", "Up to 9 eV, the mean ε₂, smoothed by 0.1 eV, has peaks of 7.2 at 3.1 eV, 6.9 at 4.8 eV and 4.4 at 6.7 eV.", "Light of 589 nm lies above the direct gap, so the index there is the real part of a complex one, which we haven't tested and which can change fast with the wavelength. The mean index doesn't rise from 656 nm to 486, where it is 3.13 and 3.01, so it has no Abbe number.", "Sunlight (AM1.5G) offers 24.7 mA/cm² above the band gap of 1.63 eV, of which a film 500 nm thick on a mirror, with no reflection at its front, absorbs 20.0 by direct transitions. With only the radiative loss of a perfect absorber with that gap, a film's efficiency would be 24.3%.", "Without the coupling, by the same functional and shift, absorption would reach 1 per μm at 3.08 eV, which is 0.15 eV above its band gap of 2.93 eV; the spread between polarisations would be 0.22 eV; the index at 589 nm would be 2.56; the Abbe number would be 8.5; a film's efficiency would be 3.7%."]}, "run_times": {"this_property": ["r²SCAN single point, 2 runs (8 atoms): 15 s (36 k-points) and 23 s (135 k-points) on 4 vCPUs (Intel Xeon).", "r²SCAN single point with band energies, 2 runs (8 atoms, 36 k-points): 10 s (bands at 10 k-points) and 40 s (bands at 81 k-points) on 4 vCPUs (Intel Xeon).", "HSE06 single point with band energies (8 atoms, 36 k-points, bands at 6 k-points): 30 s on 16 vCPUs (Intel Xeon).", "r²SCAN+SOC single point with band energies (8 atoms, 36 k-points, with a search for the band edges over many further k-points): 2.5 min on 16 vCPUs (Intel Xeon).", "r²SCAN+SOC single point with independent-particle optics (8 atoms, 45 k-points, 1,215-point k-mesh for the optics, 100 empty bands): 40 min on 16 vCPUs (Intel Xeon).", "r²SCAN single point with independent-particle optics (8 atoms, 45 k-points, 1,215-point k-mesh for the optics, 50 empty bands): 2.4 min on 16 vCPUs (Intel Xeon).", "r²SCAN single point with independent-particle optics (8 atoms, 64 k-points, 50 empty bands, k·p interpolation between the k-points): 13 min on 4 vCPUs (Intel Xeon).", "Together these used 13 vCPU-hours."]}}